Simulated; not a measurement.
{"formula": "CuPtGaO4", "space_group": "Imma", "property": "electric field gradients and quadrupole couplings", "method": {"name": "r²SCAN+U (U = 3 eV on Cu)", "program": "dft", "known_error": "In our tests on 74 crystals, none a known magnet or with a U, 83 quadrupole couplings lay typically 10% from the measured ones, but small ones can be far off, and in four salts with nearly degenerate d orbitals Fe's Mössbauer splittings were mostly 1.6 to 3 times too large."}, "notes": ["The gradients are for atoms at rest. Vzz is the tensor's principal value of largest size. A coupling is the size of eQVzz/h, for the isotope's tabulated quadrupole moment Q (Stone, IAEA, INDC(NDS)-0833, 2021). A site's number counts its element's sites in the structure's order.", "Spin–orbit coupling is left out, which can move the gradients at and beside Pt. In our tests it moved some heavy elements' by next to nothing, and Bi's in Bi₂Se₃ by over half.", "The remaining notes are on the crystal's structure and ground state.", "r²SCAN+U puts Cu's and Ag's filled d levels too high, so such a compound's gap is typically 0.8 to 1.5 eV too narrow, and can close."], "caution": "Some of these results are doubtful; see the notes after them.", "values": {"sites": {"Cu": {"Vzz_1e21_V_per_m2": -0.99, "asymmetry": 0.41, "Vzz_axis": "along b", "isotope": "63Cu", "quadrupole_coupling_size_MHz": 5.26, "highest_NQR_line_MHz": 2.7}, "Pt": {"Vzz_1e21_V_per_m2": null}, "Ga": {"Vzz_1e21_V_per_m2": -3.78, "asymmetry": 0.92, "isotope": "69Ga", "quadrupole_coupling_size_MHz": 15.6, "highest_NQR_line_MHz": 8.85}, "O1": {"Vzz_1e21_V_per_m2": 7.64, "asymmetry": 0.06, "isotope": "17O", "quadrupole_coupling_size_MHz": 4.73, "highest_NQR_line_MHz": 1.42}, "O2": {"Vzz_1e21_V_per_m2": -7.9, "asymmetry": 0.56, "isotope": "17O", "quadrupole_coupling_size_MHz": 4.89, "highest_NQR_line_MHz": 1.39}}}, "structure": {"cell": {"a": 5.894, "b": 6.17, "c": 8.554}, "sites": [["Cu", "4e", 0, 0.25, 0.6397], ["Pt", "4a", 0, 0, 0], ["Ga", "4c", 0.25, 0.25, 0.25], ["O", "8h", 0, 0.0346, 0.2369], ["O", "8i", 0.2246, 0.25, 0.0151]], "relaxed_in": "r²SCAN+U (U = 3 eV on Cu)", "starting_structure": "a calculated one from the Alexandria database"}, "ground_state": {"method": "r²SCAN+U", "program": "dft", "energy_above_hull_meV_per_atom": 49, "magnetic_order": "none"}, "notes_on_the_results": {"notes": ["In 10²¹ V/m², Vzz comes out as −9.07 (asymmetry 0.61) at Pt. That isn't given as a value, since it's what is left of large parts that cancel, on which our codes have disagreed.", "By Löwdin's projections, Cu's d orbitals hold 9.83 electrons, and dxy + dx²−y² − (dxz + dyz)/2 − dz² is +0.03, with z along the axis of Vzz. These counts move charge from anions to cations, so they compare only between sites with like neighbours, and to about 0.03 electron. A positive imbalance makes Vzz more positive, but uneven p orbitals, which aren't counted, often outweigh it.", "Where the asymmetry is near 1, Vzz's sign and axis say little."]}, "run_times": {"this_property": ["r²SCAN+U single point with electric field gradients (14 atoms, 288 k-points): 44 s on 4 vCPUs (Intel Xeon).", "r²SCAN+U single point (14 atoms, 288 k-points): 59 s on 4 vCPUs (Intel Xeon).", "Together these used 6.9 vCPU-minutes."]}}